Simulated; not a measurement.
{"material": "antimonene on BiTeI", "family": "stacked monolayers of unlike semiconductors", "design": {"first": "BiTeI", "second": "antimonene"}, "what": "The band offsets of one monolayer on another. The barrier for an electron is the second sheet's conduction edge less the first's, and for a hole the first's valence edge less the second's. Where a sheet's two faces are of different elements, the one named last faces the other sheet. A polar sheet's free structure may be given either way up. No sheet's stability was tested. Structures are Cartesian, in Å.", "method": "The programs are VASP 6.6.1 (our patched build r9) and our DFT code, both without spin polarisation. Each free sheet is relaxed in r²SCAN+rVV10 in VASP, within its structure type, after a rough relaxation in PBEsol. Its band edges against the vacuum are from HSE06 in VASP, plus a shift by spin–orbit coupling. Its r²SCAN edges, which are given for comparison, are also VASP's, without the coupling. For BiTeI, the spin–orbit shift is the difference between HSE06's bands with and without the coupling, in our DFT code. That sheet's bands are then interpolated onto a finer k-mesh, with the help of r²SCAN's bands with the coupling, also from our DFT code. The rise in the vacuum level across BiTeI is from HSE06 in VASP, plus what the coupling adds to it in our DFT code's HSE06. For antimonene, the spin–orbit shift is from r²SCAN in VASP. A slightly strained common cell gives the spacing, the binding and the dipole that joining makes, which is added to the offsets. The stack is relaxed in r²SCAN+rVV10 in VASP, with no dipole correction, and then in our DFT code, with a dipole correction, to forces of 0.03 eV/Å. Its binding and dipole are from single points in r²SCAN+rVV10 in our DFT code, with a dipole correction and without spin–orbit coupling. The common cell stands for a twisted or incommensurate stack, on which the spacing and binding depend. The sheets' mixing of states and screening of each other are left out, as are excitons, and an alloy is one ordered cell. The check against measurements used only VASP, with spin–orbit shifts from r²SCAN, so the steps in our DFT code are untested against measurement.", "check_against_measurements": {"summary": "No barrier for electrons was scored against a measurement in this family. Five between dichalcogenides of Mo, W or Pt were missed by 0.07 eV on average (Baranowski 2017, Li 2021, Catanzaro 2023, Zhao 2024, Zhang 2025). The one that was found for another sheet, from MoS₂ into BN, is converted from two measurements for holes that disagree (Xing 2020, Huberich 2026), and the calculation is 1.3 eV under their mean. The barrier for holes failed its check, mostly through doubtful measurements that it missed by up to 2.8 eV, as from WSe₂ into SnS₂ (Zribi 2019). It was 0.4 to 0.5 eV too small into BN from three dichalcogenides (Ulstrup 2019, Sushko 2020, Magorrian 2022), and 0.4 too large from MoSe₂ into PbI₂ (Xiao 2020). From WS₂ into GaS it is 0.97 eV, against 0.58 for stoichiometric GaS and 0.92 for a sulphur-poor film (Lu 2021). The least change below is a guess from those misses. No binding energy was checked.", "properties": {"barrier for electrons": {"bar": "unchecked", "least_change_taken_as_resolved": "0.6 eV"}}, "failed": {"barrier for holes": "an error in a change of 1.12 eV, against a bar of 0.35 and 1.07 for predicting no change, mostly through three doubtful measurements among nine"}}, "caution": "Some of these results are doubtful; see the notes after them.", "first": {"name": "BiTeI", "formula": "BiTeI", "structure_type": "octahedra, like CdI₂", "edges_against_the_facing_vacuum_eV": {"r2SCAN": {"valence": -6.195, "conduction": -4.311}, "HSE06": {"valence": -6.44, "conduction": -4.316}, "HSE06_with_spin_orbit_shift": {"valence": -6.296, "conduction": -5.323}}, "edges_in_this_cell's_zone": ["0.24 Å⁻¹ from Γ", "0.07 Å⁻¹ from Γ"], "gap_eV": 0.974, "least_direct_gap_eV": 1.144, "vacuum_rise_from_far_to_facing_side_eV": 0.572, "before_relaxing": {"symbols": ["I", "Bi", "Te"], "cell": [[4.3043, 0.0, 0.0], [-2.15215, 3.727633, 0.0], [0.0, 0.0, 17.378938]], "positions": [[0.0, 2.485089, 7.0], [0.0, 0.0, 8.698362], [2.15215, 1.242544, 10.378938]]}, "relaxed": {"symbols": ["I", "Bi", "Te"], "cell": [[4.355657, 0.0, 0.0], [-2.177829, 3.77211, 0.0], [0.0, 0.0, 17.788384]], "positions": [[-0.0, 2.51474, 7.0], [-0.0, 0.0, 9.077752], [2.177829, 1.25737, 10.788384]]}}, "second": {"name": "antimonene", "formula": "Sb", "structure_type": "a buckled honeycomb", "edges_against_the_facing_vacuum_eV": {"r2SCAN": {"valence": -5.048, "conduction": -3.543}, "HSE06": {"valence": -5.178, "conduction": -3.441}, "HSE06_with_spin_orbit_shift": {"valence": -4.907, "conduction": -3.442}}, "edges_in_this_cell's_zone": ["Γ", "0.59 Å⁻¹ from Γ"], "gap_eV": 1.466, "least_direct_gap_eV": 1.919, "vacuum_rise_from_far_to_facing_side_eV": -0.0, "before_relaxing": {"symbols": ["Sb", "Sb"], "cell": [[4.292, 0.0, 0.0], [-2.146, 3.716981, 0.0], [0.0, 0.0, 15.506512]], "positions": [[0.0, 0.0, 7.0], [0.0, 2.477987, 8.506512]]}, "relaxed": {"symbols": ["Sb", "Sb"], "cell": [[4.071427, 0.0, 0.0], [-2.035714, 3.525959, 0.0], [0.0, 0.0, 15.631252]], "positions": [[0.0, 0.0, 7.0], [0.0, 2.35064, 8.631252]]}}, "alignment": "type III, with the conduction edge of BiTeI 0.40 eV below the valence edge of antimonene", "barriers_from_first_into_second_eV": {"electron": 1.868, "hole": -1.376}, "stack": {"principal_strains": [[-0.0135, -0.0135], [0.014, 0.014]], "spacing_A": 3.659, "rigid_binding_meV_per_A2": 11.24, "rise_of_second_sheet_by_the_dipole_eV": -0.013, "before_relaxing": {"symbols": ["I", "Bi", "Te", "I", "Bi", "Te", "I", "Bi", "Te", "I", "Bi", "Te", "I", "Bi", "Te", "I", "Bi", "Te", "I", "Bi", "Te", "I", "Bi", "Te", "I", "Bi", "Te", "I", "Bi", "Te", "I", "Bi", "Te", "I", "Bi", "Te", "Sb", "Sb", "Sb", "Sb", "Sb", "Sb", "Sb", "Sb", "Sb", "Sb", "Sb", "Sb", "Sb", "Sb", "Sb", "Sb", "Sb", "Sb", "Sb", "Sb", "Sb", "Sb", "Sb", "Sb", "Sb", "Sb"], "cell": [[14.885491, 0.0, 0.0], [-7.442745, 12.891214, 0.0], [0.0, 0.0, 23.478636]], "positions": [[-1.240457, 10.742678, 10.788384], [-3.721372, 10.742678, 8.710632], [-2.480915, 8.594142, 7.0], [-1.240457, 6.445607, 10.788384], [-3.721373, 6.445607, 8.710632], [-2.480915, 4.297071, 7.0], [2.480916, 8.594142, 10.788384], [0.0, 8.594143, 8.710632], [1.240458, 6.445606, 7.0], [6.202289, 10.742678, 10.788384], [3.721373, 10.742678, 8.710632], [4.961831, 8.594142, 7.0], [2.480915, 4.297071, 10.788384], [0.0, 4.297071, 8.710632], [1.240458, 2.148535, 7.0], [6.202288, 6.445607, 10.788384], [3.721373, 6.445607, 8.710632], [4.961831, 4.297071, 7.0], [-4.96183, 8.594142, 10.788384], [7.442746, 8.594143, 8.710632], [8.683204, 6.445606, 7.0], [2.480915, -0.0, 10.788384], [0.0, 0.0, 8.710632], [-6.202288, 10.742678, 7.0], [6.202288, 2.148535, 10.788384], [3.721373, 2.148536, 8.710632], [4.96183, -1e-06, 7.0], [9.923661, 4.297071, 10.788384], [7.442746, 4.297071, 8.710632], [8.683203, 2.148535, 7.0], [9.923661, -0.0, 10.788384], [7.442746, -0.0, 8.710632], [1.240458, 10.742678, 7.0], [-1.240458, 2.148535, 10.788384], [11.164119, 2.148536, 8.710632], [12.404576, -1e-06, 7.0], [12.332897, 3.144896, 16.478636], [10.61534, 1.492176, 14.847384], [9.470303, 6.119791, 16.478636], [7.752745, 4.467071, 14.847384], [8.325265, 2.153264, 16.478636], [6.607707, 0.500544, 14.847384], [6.607708, 9.094687, 16.478636], [4.890151, 7.441967, 14.847384], [5.46267, 5.128159, 16.478636], [3.745113, 3.475439, 14.847384], [4.317632, 1.161632, 16.478636], [-4.84267, 12.400126, 14.847384], [3.745114, 12.069582, 16.478636], [2.027556, 10.416862, 14.847384], [2.600076, 8.103055, 16.478636], [0.882518, 6.450335, 14.847384], [1.455038, 4.136527, 16.478636], [-0.26252, 2.483807, 14.847384], [0.31, 0.17, 16.478636], [6.035189, 11.408494, 14.847384], [-0.262518, 11.07795, 16.478636], [-1.980076, 9.42523, 14.847384], [-1.407556, 7.111423, 16.478636], [11.760378, 5.458703, 14.847384], [-4.270151, 10.086318, 16.478636], [8.897783, 8.433598, 14.847384]]}, "relaxed": {"symbols": ["I", "Bi", "Te", "I", "Bi", "Te", "I", "Bi", "Te", "I", "Bi", "Te", "I", "Bi", "Te", "I", "Bi", "Te", "I", "Bi", "Te", "I", "Bi", "Te", "I", "Bi", "Te", "I", "Bi", "Te", "I", "Bi", "Te", "I", "Bi", "Te", "Sb", "Sb", "Sb", "Sb", "Sb", "Sb", "Sb", "Sb", "Sb", "Sb", "Sb", "Sb", "Sb", "Sb", "Sb", "Sb", "Sb", "Sb", "Sb", "Sb", "Sb", "Sb", "Sb", "Sb", "Sb", "Sb"], "cell": [[14.885491, 0.0, 0.0], [-7.442745, 12.891214, 0.0], [0.0, 0.0, 23.239512]], "positions": [[-1.233239, 10.801352, 10.900249], [-3.716571, 10.769178, 8.769443], [-2.462254, 8.610118, 7.061166], [-1.253681, 6.46985, 10.91699], [11.163939, 6.460711, 8.781948], [12.400659, 4.310365, 7.041665], [2.498109, 8.590841, 10.919928], [0.000954, 8.616175, 8.820069], [1.236822, 6.471355, 7.077549], [6.218417, 10.73456, 10.864635], [3.71994, 10.752724, 8.783575], [4.959975, 8.599349, 7.049642], [2.451897, 4.318982, 10.898024], [-0.011831, 4.316328, 8.794428], [1.227749, 2.183862, 7.042467], [6.237888, 6.450789, 10.888052], [3.724634, 6.459021, 8.799951], [4.961214, 4.329893, 7.035235], [9.955018, 8.624396, 10.873466], [7.450316, 8.605862, 8.761615], [8.700689, 6.45903, 7.025911], [2.470027, 0.043381, 10.860688], [-0.005368, 0.017455, 8.756545], [8.692568, 10.759977, 7.032902], [6.192692, 2.198146, 10.885828], [3.719034, 2.175708, 8.766451], [-2.482958, 12.925563, 7.033078], [9.923495, 4.298175, 10.891275], [7.446793, 4.314128, 8.761088], [8.675637, 2.164378, 7.016693], [9.907878, -0.003872, 10.88556], [7.440597, 0.027508, 8.77342], [1.230814, 10.752878, 7.060047], [13.603338, 2.14367, 10.874874], [11.153315, 2.161781, 8.762744], [4.945929, 12.892572, 7.034381], [12.327784, 3.147055, 16.128202], [10.662539, 1.476915, 14.491383], [9.467431, 6.036234, 16.072927], [7.740945, 4.455242, 14.407421], [8.316852, 2.142204, 16.013898], [6.579433, 0.436034, 14.481471], [6.562142, 9.046551, 16.250159], [4.888417, 7.475807, 14.520417], [5.488432, 5.118638, 16.059735], [3.757264, 3.413423, 14.529924], [4.380775, 1.149211, 16.188122], [-4.866237, 12.34235, 14.73066], [3.675001, 12.080803, 16.167734], [2.02598, 10.418632, 14.494808], [2.572162, 8.094902, 16.092328], [0.904164, 6.414698, 14.467474], [1.50808, 4.162192, 16.150819], [-0.203443, 2.424979, 14.641434], [0.3157, 0.17327, 16.351418], [6.06127, 11.423135, 14.712862], [-0.273034, 11.034289, 16.099826], [-2.032278, 9.377328, 14.540817], [-1.386852, 7.048244, 16.085125], [-3.110166, 5.423626, 14.466356], [-4.248825, 9.995846, 16.265953], [8.855387, 8.444471, 14.629937]]}}, "notes_on_the_results": {"warnings": ["Whatever its alignment is said to be, the junction has next to no gap, by HSE06's or r²SCAN's edges or at the k-points of the strained stack. Electrons can then cross between the sheets, which the stack's coarse k-mesh counts badly, so the dipole, the barriers and the type of alignment are unreliable.", "In this cell antimonene ripples by 0.3 Å from crest to trough, in r²SCAN+rVV10. The spacing is between the faces' mean heights, and the binding is against the sheets held in that shape."]}, "run_times": ["HSE06 bands of a free sheet in our DFT code, on 12×12 k-points (3 atoms): 35 s on 16 vCPUs (Intel Xeon).", "HSE06 bands of a free sheet with spin–orbit coupling in our DFT code, on 12×12 k-points (3 atoms): 598 s on 16 vCPUs (Intel Xeon).", "r²SCAN bands of a free sheet with spin–orbit coupling in our DFT code, on 24×24 k-points (3 atoms): 79 s on 16 vCPUs (Intel Xeon).", "relaxation in r²SCAN+rVV10, in our DFT code (62 atoms): 71 s on 16 vCPUs (AMD EPYC).", "single point in r²SCAN+rVV10, in our DFT code, 3 runs (26 to 62 atoms): 22 to 62 s each on 16 vCPUs (AMD EPYC, Intel Xeon)."]}